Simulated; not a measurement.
{"formula": "Ba3Ir4Ge16", "space_group": "I4/mmm", "property": "electric field gradients and quadrupole couplings", "method": {"name": "r²SCAN", "program": "dft", "known_error": "These runs use's own PAW data, which differ from the ground state's."}, "notes": ["The gradients are for atoms at rest. Vzz is the tensor's principal value of largest size. A coupling is the size of eQVzz/h, for the isotope's tabulated quadrupole moment Q (Stone, IAEA, INDC(NDS)-0833, 2021). A site's number counts its element's sites in the structure's order.", "Spin–orbit coupling is left out, which can move the gradients at and beside Ir. In our tests it moved some heavy elements' by next to nothing, and Bi's in Bi₂Se₃ by over half."], "caution": "Some of these results are doubtful; see the notes after them.", "values": {"sites": {"Ba1": {"Vzz_1e21_V_per_m2": 2.74, "asymmetry": 0.0, "isotope": "137Ba", "quadrupole_coupling_size_MHz": 15.7, "highest_NQR_line_MHz": 7.83}, "Ba2": {"Vzz_1e21_V_per_m2": -4.04, "asymmetry": 0.0, "isotope": "137Ba", "quadrupole_coupling_size_MHz": 23.1, "highest_NQR_line_MHz": 11.5}, "Ir": {"Vzz_1e21_V_per_m2": 10.6, "asymmetry": 0.54, "Vzz_axis": "along c", "isotope": "191Ir", "quadrupole_coupling_size_MHz": 209, "highest_NQR_line_MHz": 110}, "Ge1": {"Vzz_1e21_V_per_m2": 0.28, "asymmetry": 0.0, "isotope": "73Ge", "quadrupole_coupling_size_MHz": 1.32, "highest_NQR_line_MHz": 0.221}, "Ge2": {"Vzz_1e21_V_per_m2": -0.69, "asymmetry": 0.0, "isotope": "73Ge", "quadrupole_coupling_size_MHz": 3.28, "highest_NQR_line_MHz": 0.546}, "Ge3": {"Vzz_1e21_V_per_m2": 1.8, "asymmetry": 0.4, "isotope": "73Ge", "quadrupole_coupling_size_MHz": 8.52, "highest_NQR_line_MHz": 1.4}, "Ge4": {"Vzz_1e21_V_per_m2": 15.8, "asymmetry": 0.88, "isotope": "73Ge", "quadrupole_coupling_size_MHz": 74.8, "highest_NQR_line_MHz": 11.6}}}, "structure": {"cell": {"a": 6.557, "c": 22.374}, "sites": [["Ba", "2a", 0, 0, 0], ["Ba", "4d", 0, 0.5, 0.25], ["Ir", "8g", 0, 0.5, 0.0893], ["Ge", "4e", 0, 0, 0.1967], ["Ge", "4e", 0, 0, 0.3082], ["Ge", "8j", 0.2264, 0.5, 0], ["Ge", "16m", 0.2433, 0.2433, 0.1302]], "relaxed_in": "r²SCAN", "starting_structure": "a calculated one from the Materials Project"}, "ground_state": {"method": "r²SCAN", "program": "dft", "energy_above_hull_meV_per_atom": 15, "magnetic_order": "none"}, "notes_on_the_results": {"notes": ["By Löwdin's projections in the DFT code, Ir's d orbitals hold 8.09 electrons, and dxy + dx²−y² − (dxz + dyz)/2 − dz² is −0.12, with z along the axis of Vzz. These counts move charge from anions to cations, so they compare only between sites with like neighbours, and to about 0.03 electron. A positive imbalance makes Vzz more positive, but uneven p orbitals, which aren't counted, often outweigh it.", "The gradient at Ir is less sure than the known error says.", "At Ba1, Ba2, Ge1, Ge2, Ge3 and Ge4, a coarser mesh of k-points may change the gradient by up to a quarter, or by 0.04 × 10²¹ V/m² where it is small.", "Where the asymmetry is near 1, Vzz's sign and axis say little."]}, "run_times": {"this_property": ["r²SCAN single point with electric field gradients (23 atoms, 392 k-points): 3.2 min on 4 vCPUs (Intel Xeon).", "r²SCAN single point with electric field gradients on a coarser k-mesh as a check (23 atoms, 243 k-points): 2.4 min on 4 vCPUs (Intel Xeon).", "r²SCAN single point (23 atoms, 243 k-points): 27 s on 16 vCPUs (AMD EPYC).", "Together these used 29 vCPU-minutes."]}}